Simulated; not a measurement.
{"formula": "AgZnPO4", "space_group": "P2_1/c", "property": "infrared spectrum", "method": {"name": "r²SCAN, from the harmonic vibrations at Γ and the Born charges", "program": "dft", "known_error": "In our tests of r²SCAN on 200 measured infrared and Raman lines of 41 crystals, half of the frequencies were within 1.6% and nine in ten within 7%, soft ones worst, but no intensity was compared with a measurement."}, "notes": ["By symmetry, the optical modes are 21Ag + 21Bg, seen in Raman spectra alone; and 20Au + 19Bu, seen in infrared spectra alone.", "Only a few kinds of bond are examined in naming a mode's motion, so it may also stretch others.", "The lines are at their harmonic, transverse frequencies. Stability away from Γ wasn't calculated. Intensities are areas, averaged over directions and for a mole of the formula as it's written. A relative one has the largest as 100, and is null where symmetry forbids the line. Brackets give the direction of the field that is absorbed. Only the main shares of the kinetic energy are given.", "The remaining notes are on the crystal's structure and ground state.", "r²SCAN puts Cu's and Ag's filled d levels too high, so such a compound's gap is typically 0.8 to 1.5 eV too narrow, and can close."], "caution": "Some of these results are doubtful; see the notes after them.", "structure": {"cell": {"a": 5.119, "b": 10.447, "c": 8.871, "beta": 124.08}, "sites": [["Ag", "4e", 0.1705, 0.1058, 0.4843], ["Zn", "4e", 0.3429, 0.6579, 0.5262], ["P", "4e", 0.3853, 0.1059, 0.2066], ["O", "4e", 0.0709, 0.1221, 0.1905], ["O", "4e", 0.3509, 0.671, 0.1155], ["O", "4e", 0.351, 0.1645, 0.0377], ["O", "4e", 0.4771, 0.5371, 0.7237]], "relaxed_in": "r²SCAN", "starting_structure": "a measured one from the Crystallography Open Database"}, "values": {"infrared_active_lines": 39, "strongest_line_cm-1": 1001, "its_intensity_km_per_mol": 853, "total_intensity_km_per_mol": 3826, "highest_polar_longitudinal_frequency_cm-1": 1108, "lines": [{"frequency_cm-1": 37, "symmetry": "Ag", "relative_intensity": null, "raman_active": true, "kinetic_energy": "Ag 74%"}, {"frequency_cm-1": 55, "symmetry": "Bg", "relative_intensity": null, "raman_active": true, "kinetic_energy": "Ag 89%"}, {"frequency_cm-1": 57, "symmetry": "Au (∥ b)", "relative_intensity": 0, "raman_active": false, "kinetic_energy": "Ag 82%"}, {"frequency_cm-1": 59, "symmetry": "Bu (⊥ b)", "relative_intensity": 0, "raman_active": false, "kinetic_energy": "Ag 94%"}, {"frequency_cm-1": 59, "symmetry": "Au (∥ b)", "relative_intensity": 0, "raman_active": false, "kinetic_energy": "Ag 57%, Zn 18%, O 17%"}, {"frequency_cm-1": 68, "symmetry": "Bg", "relative_intensity": null, "raman_active": true, "kinetic_energy": "Ag 75%, O 15%"}, {"frequency_cm-1": 68, "symmetry": "Au (∥ b)", "relative_intensity": 0, "raman_active": false, "kinetic_energy": "Ag 46%, Zn 27%, O 19%"}, {"frequency_cm-1": 70, "symmetry": "Ag", "relative_intensity": null, "raman_active": true, "kinetic_energy": "Ag 61%, O 26%"}, {"frequency_cm-1": 74, "symmetry": "Ag", "relative_intensity": null, "raman_active": true, "kinetic_energy": "Ag 59%, Zn 24%, O 17%"}, {"frequency_cm-1": 74, "symmetry": "Bg", "relative_intensity": null, "raman_active": true, "kinetic_energy": "O 52%, Ag 36%"}, {"frequency_cm-1": 81, "symmetry": "Au (∥ b)", "relative_intensity": 0, "raman_active": false, "kinetic_energy": "O 31%, Ag 30%, Zn 30%"}, {"frequency_cm-1": 81, "symmetry": "Bu (⊥ b)", "relative_intensity": 2, "raman_active": false, "kinetic_energy": "Ag 56%, O 20%, Zn 17%"}, {"frequency_cm-1": 88, "symmetry": "Ag", "relative_intensity": null, "raman_active": true, "kinetic_energy": "O 41%, Zn 29%, Ag 18%"}, {"frequency_cm-1": 93, "symmetry": "Ag", "relative_intensity": null, "raman_active": true, "kinetic_energy": "O 62%, Zn 21%"}, {"frequency_cm-1": 100, "symmetry": "Bg", "relative_intensity": null, "raman_active": true, "kinetic_energy": "O 52%, Zn 33%"}, {"frequency_cm-1": 103, "symmetry": "Au (∥ b)", "relative_intensity": 0, "raman_active": false, "kinetic_energy": "O 82%", "motion": "turns PO₄ groups"}, {"frequency_cm-1": 107, "symmetry": "Ag", "relative_intensity": null, "raman_active": true, "kinetic_energy": "Ag 46%, Zn 29%, O 23%"}, {"frequency_cm-1": 109, "symmetry": "Bg", "relative_intensity": null, "raman_active": true, "kinetic_energy": "Ag 59%, O 19%, Zn 17%"}, {"frequency_cm-1": 118, "symmetry": "Bu (⊥ b)", "relative_intensity": 3, "raman_active": false, "kinetic_energy": "O 56%, Ag 32%"}, {"frequency_cm-1": 128, "symmetry": "Bg", "relative_intensity": null, "raman_active": true, "kinetic_energy": "O 60%, Zn 23%"}, {"frequency_cm-1": 130, "symmetry": "Bu (⊥ b)", "relative_intensity": 1, "raman_active": false, "kinetic_energy": "O 67%, Zn 29%", "motion": "turns PO₄ groups"}, {"frequency_cm-1": 138, "symmetry": "Ag", "relative_intensity": null, "raman_active": true, "kinetic_energy": "O 63%, P 17%, Zn 17%"}, {"frequency_cm-1": 146, "symmetry": "Bu (⊥ b)", "relative_intensity": 1, "raman_active": false, "kinetic_energy": "O 43%, Zn 33%"}, {"frequency_cm-1": 152, "symmetry": "Bg", "relative_intensity": null, "raman_active": true, "kinetic_energy": "Zn 45%, O 37%"}, {"frequency_cm-1": 153, "symmetry": "Au (∥ b)", "relative_intensity": 1, "raman_active": false, "kinetic_energy": "O 76%, Zn 22%", "motion": "turns PO₄ groups"}, {"frequency_cm-1": 163, "symmetry": "Ag", "relative_intensity": null, "raman_active": true, "kinetic_energy": "Zn 53%, O 37%"}, {"frequency_cm-1": 178, "symmetry": "Au (∥ b)", "relative_intensity": 14, "raman_active": false, "kinetic_energy": "O 51%, Zn 29%"}, {"frequency_cm-1": 179, "symmetry": "Bg", "relative_intensity": null, "raman_active": true, "kinetic_energy": "Zn 54%, O 29%"}, {"frequency_cm-1": 180, "symmetry": "Ag", "relative_intensity": null, "raman_active": true, "kinetic_energy": "O 43%, Zn 27%, Ag 24%"}, {"frequency_cm-1": 191, "symmetry": "Bu (⊥ b)", "relative_intensity": 3, "raman_active": false, "kinetic_energy": "Zn 53%, O 38%"}, {"frequency_cm-1": 197, "symmetry": "Au (∥ b)", "relative_intensity": 0, "raman_active": false, "kinetic_energy": "Zn 63%, Ag 21%"}, {"frequency_cm-1": 206, "symmetry": "Bu (⊥ b)", "relative_intensity": 2, "raman_active": false, "kinetic_energy": "Zn 45%, O 35%"}, {"frequency_cm-1": 213, "symmetry": "Bg", "relative_intensity": null, "raman_active": true, "kinetic_energy": "Zn 51%, O 37%"}, {"frequency_cm-1": 259, "symmetry": "Bu (⊥ b)", "relative_intensity": 20, "raman_active": false, "kinetic_energy": "O 46%, Zn 32%, P 19%"}, {"frequency_cm-1": 260, "symmetry": "Ag", "relative_intensity": null, "raman_active": true, "kinetic_energy": "O 44%, Zn 36%, P 19%"}, {"frequency_cm-1": 261, "symmetry": "Au (∥ b)", "relative_intensity": 1, "raman_active": false, "kinetic_energy": "O 47%, Zn 34%, P 16%"}, {"frequency_cm-1": 275, "symmetry": "Bg", "relative_intensity": null, "raman_active": true, "kinetic_energy": "O 49%, Zn 26%, P 23%"}, {"frequency_cm-1": 334, "symmetry": "Bg", "relative_intensity": null, "raman_active": true, "kinetic_energy": "O 72%, P 23%"}, {"frequency_cm-1": 337, "symmetry": "Ag", "relative_intensity": null, "raman_active": true, "kinetic_energy": "O 63%, Zn 19%, P 18%"}, {"frequency_cm-1": 340, "symmetry": "Au (∥ b)", "relative_intensity": 1, "raman_active": false, "kinetic_energy": "O 63%, Zn 21%, P 16%"}, {"frequency_cm-1": 342, "symmetry": "Bu (⊥ b)", "relative_intensity": 16, "raman_active": false, "kinetic_energy": "O 60%, Zn 25%"}, {"frequency_cm-1": 356, "symmetry": "Bu (⊥ b)", "relative_intensity": 0, "raman_active": false, "kinetic_energy": "O 99%", "motion": "bends PO₄ groups"}, {"frequency_cm-1": 358, "symmetry": "Ag", "relative_intensity": null, "raman_active": true, "kinetic_energy": "O 98%", "motion": "bends PO₄ groups"}, {"frequency_cm-1": 360, "symmetry": "Bg", "relative_intensity": null, "raman_active": true, "kinetic_energy": "O 97%", "motion": "bends PO₄ groups"}, {"frequency_cm-1": 364, "symmetry": "Au (∥ b)", "relative_intensity": 0, "raman_active": false, "kinetic_energy": "O 96%", "motion": "bends PO₄ groups"}, {"frequency_cm-1": 389, "symmetry": "Au (∥ b)", "relative_intensity": 10, "raman_active": false, "kinetic_energy": "O 80%, Zn 16%", "motion": "turns PO₄ groups"}, {"frequency_cm-1": 391, "symmetry": "Ag", "relative_intensity": null, "raman_active": true, "kinetic_energy": "O 78%, Zn 17%", "motion": "turns PO₄ groups"}, {"frequency_cm-1": 398, "symmetry": "Bg", "relative_intensity": null, "raman_active": true, "kinetic_energy": "O 70%, Zn 18%", "motion": "stretches Zn–O"}, {"frequency_cm-1": 405, "symmetry": "Bu (⊥ b)", "relative_intensity": 0, "raman_active": false, "kinetic_energy": "O 90%", "motion": "turns PO₄ groups"}, {"frequency_cm-1": 502, "symmetry": "Bu (⊥ b)", "relative_intensity": 5, "raman_active": false, "kinetic_energy": "O 83%", "motion": "bends PO₄ groups"}, {"frequency_cm-1": 506, "symmetry": "Au (∥ b)", "relative_intensity": 2, "raman_active": false, "kinetic_energy": "O 77%, P 21%", "motion": "bends PO₄ groups"}, {"frequency_cm-1": 508, "symmetry": "Bg", "relative_intensity": null, "raman_active": true, "kinetic_energy": "O 87%", "motion": "bends PO₄ groups"}, {"frequency_cm-1": 510, "symmetry": "Ag", "relative_intensity": null, "raman_active": true, "kinetic_energy": "O 80%, P 19%", "motion": "bends PO₄ groups"}, {"frequency_cm-1": 528, "symmetry": "Bu (⊥ b)", "relative_intensity": 2, "raman_active": false, "kinetic_energy": "O 82%, P 16%", "motion": "bends PO₄ groups"}, {"frequency_cm-1": 531, "symmetry": "Au (∥ b)", "relative_intensity": 6, "raman_active": false, "kinetic_energy": "O 84%", "motion": "bends PO₄ groups"}, {"frequency_cm-1": 536, "symmetry": "Bg", "relative_intensity": null, "raman_active": true, "kinetic_energy": "O 80%, P 17%", "motion": "bends PO₄ groups"}, {"frequency_cm-1": 536, "symmetry": "Ag", "relative_intensity": null, "raman_active": true, "kinetic_energy": "O 83%", "motion": "bends PO₄ groups"}, {"frequency_cm-1": 576, "symmetry": "Au (∥ b)", "relative_intensity": 2, "raman_active": false, "kinetic_energy": "O 75%, P 23%", "motion": "bends PO₄ groups"}, {"frequency_cm-1": 577, "symmetry": "Bu (⊥ b)", "relative_intensity": 15, "raman_active": false, "kinetic_energy": "O 74%, P 23%", "motion": "bends PO₄ groups"}, {"frequency_cm-1": 580, "symmetry": "Ag", "relative_intensity": null, "raman_active": true, "kinetic_energy": "O 74%, P 24%", "motion": "bends PO₄ groups"}, {"frequency_cm-1": 583, "symmetry": "Bg", "relative_intensity": null, "raman_active": true, "kinetic_energy": "O 77%, P 20%", "motion": "bends PO₄ groups"}, {"frequency_cm-1": 625, "symmetry": "Au (∥ b)", "relative_intensity": 6, "raman_active": false, "kinetic_energy": "O 76%, P 22%", "motion": "bends PO₄ groups"}, {"frequency_cm-1": 625, "symmetry": "Bu (⊥ b)", "relative_intensity": 26, "raman_active": false, "kinetic_energy": "O 76%, P 22%", "motion": "bends PO₄ groups"}, {"frequency_cm-1": 638, "symmetry": "Ag", "relative_intensity": null, "raman_active": true, "kinetic_energy": "O 79%, P 19%", "motion": "bends PO₄ groups"}, {"frequency_cm-1": 653, "symmetry": "Bg", "relative_intensity": null, "raman_active": true, "kinetic_energy": "O 82%, P 15%", "motion": "bends PO₄ groups"}, {"frequency_cm-1": 959, "symmetry": "Au (∥ b)", "relative_intensity": 1, "raman_active": false, "kinetic_energy": "O 99%", "motion": "stretches P–O symmetrically"}, {"frequency_cm-1": 959, "symmetry": "Bg", "relative_intensity": null, "raman_active": true, "kinetic_energy": "O 99%", "motion": "stretches P–O symmetrically"}, {"frequency_cm-1": 961, "symmetry": "Bu (⊥ b)", "relative_intensity": 0, "raman_active": false, "kinetic_energy": "O 99%", "motion": "stretches P–O symmetrically"}, {"frequency_cm-1": 962, "symmetry": "Ag", "relative_intensity": null, "raman_active": true, "kinetic_energy": "O 96%", "motion": "stretches P–O"}, {"frequency_cm-1": 988, "symmetry": "Ag", "relative_intensity": null, "raman_active": true, "kinetic_energy": "O 63%, P 37%", "motion": "stretches P–O antisymmetrically"}, {"frequency_cm-1": 995, "symmetry": "Au (∥ b)", "relative_intensity": 84, "raman_active": false, "kinetic_energy": "O 60%, P 40%", "motion": "stretches P–O antisymmetrically"}, {"frequency_cm-1": 1001, "symmetry": "Bu (⊥ b)", "relative_intensity": 100, "raman_active": false, "kinetic_energy": "O 60%, P 40%", "motion": "stretches P–O antisymmetrically"}, {"frequency_cm-1": 1012, "symmetry": "Ag", "relative_intensity": null, "raman_active": true, "kinetic_energy": "O 60%, P 40%", "motion": "stretches P–O antisymmetrically"}, {"frequency_cm-1": 1012, "symmetry": "Bg", "relative_intensity": null, "raman_active": true, "kinetic_energy": "O 59%, P 41%", "motion": "stretches P–O antisymmetrically"}, {"frequency_cm-1": 1024, "symmetry": "Bg", "relative_intensity": null, "raman_active": true, "kinetic_energy": "O 61%, P 39%", "motion": "stretches P–O antisymmetrically"}, {"frequency_cm-1": 1029, "symmetry": "Bu (⊥ b)", "relative_intensity": 99, "raman_active": false, "kinetic_energy": "O 59%, P 41%", "motion": "stretches P–O antisymmetrically"}, {"frequency_cm-1": 1029, "symmetry": "Au (∥ b)", "relative_intensity": 3, "raman_active": false, "kinetic_energy": "O 59%, P 41%", "motion": "stretches P–O antisymmetrically"}, {"frequency_cm-1": 1035, "symmetry": "Ag", "relative_intensity": null, "raman_active": true, "kinetic_energy": "O 60%, P 40%", "motion": "stretches P–O antisymmetrically"}, {"frequency_cm-1": 1083, "symmetry": "Bg", "relative_intensity": null, "raman_active": true, "kinetic_energy": "O 59%, P 41%", "motion": "stretches P–O antisymmetrically"}, {"frequency_cm-1": 1083, "symmetry": "Au (∥ b)", "relative_intensity": 12, "raman_active": false, "kinetic_energy": "O 60%, P 40%", "motion": "stretches P–O antisymmetrically"}, {"frequency_cm-1": 1090, "symmetry": "Bu (⊥ b)", "relative_intensity": 7, "raman_active": false, "kinetic_energy": "O 60%, P 40%", "motion": "stretches P–O antisymmetrically"}]}, "ground_state": {"method": "r²SCAN", "program": "dft", "energy_above_hull_meV_per_atom": 0, "magnetic_order": "none"}, "notes_on_the_results": {"notes": ["The second strongest line, at 1029 cm⁻¹, is 99% as strong as the strongest, so a small error could make them change places.", "The Born charges, as means over directions and each element's atoms, are 1.29 for Ag, 2.21 for Zn, 3.39 for P and −1.72 for O. A line's dipole needn't follow from the mean Born charges, since their principal values run from −2.64 to −0.93 for O.", "The remaining notes are on the crystal's structure and ground state.", "An estimate puts this formula's other structure higher. It rests on a stored DFT result in the DFT code's r²SCAN+rVV10, shifted by a fit to the scale of the DFT code's r²SCAN. Only the shift depends on a structure that a learned potential relaxed."]}, "run_times": {"this_property": ["r²SCAN DFPT Γ-point phonons, permittivity and Born charges with their ground state (28 atoms, 54 k-points, further k-points of its own for the field's response): 3.5 min on 16 vCPUs (AMD EPYC)."]}}